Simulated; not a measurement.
{"formula": "SrSc2In9", "space_group": "P4/mmm", "property": "optical response and colour of a metal", "method": {"name": "r²SCAN", "program": "dft", "known_error": "In our tests on 21 metals, its reflectance near 633 nm missed the measured one by 4 percentage points in the median, but by 19 to 28 in copper, TiN and AuAl₂, and in an earlier test by 38 in VN."}, "notes": ["The spectrum is that of independent particles, without local fields or spin–orbit coupling. The free electrons' damping isn't calculated, but taken as 0.1 eV. The transitions between bands are smeared by 0.1 eV, and their lifetimes, which would smooth peaks and dips, are left out.", "A reflectance is a flat surface's at normal incidence, and the colour is that of its mirror reflection in daylight. They and ε are means over polarisations. The film is free-standing and has that mean ε, and the sunlight is AM1.5G. The sphere is far smaller than the wavelength, and a value for a range is a mean over photon energy.", "The lowest plasmon is taken as the first energy at which ε₁ rises through zero with an ε₂ under 2, or under 5 if that zero is sharp. The strongest peak of energy loss can lie far higher. Over 8 eV ε₁ often grazes zero, so the plasmon can be many eV wide, and another zero could have counted. Its energy hasn't been tested against measurement."], "structure": {"cell": {"a": 4.602, "c": 13.809}, "sites": [["Sr", "1a", 0, 0, 0], ["Sc", "2g", 0, 0, 0.3446], ["In", "1c", 0.5, 0.5, 0], ["In", "2e", 0, 0.5, 0.5], ["In", "2h", 0.5, 0.5, 0.3381], ["In", "4i", 0, 0.5, 0.1813]], "relaxed_in": "r²SCAN", "starting_structure": "a guess, made by putting other elements into a known structure and scaling its cell"}, "values": {"unscreened_plasma_energy_of_free_electrons_eV": 5.31, "polarisation_of_plasmon_and_onset": "none, as they are those of the mean ε", "lowest_plasmon_eV": 11.86, "interband_onset_eV": null, "reflectance_percent": {"450 nm": 64, "550 nm": 71, "633 nm": 74, "650 nm": 74}, "permittivity_at_633_nm": {"ε1": -19, "ε2": 23}, "interband_ε2": {"0.5 eV": 70, "0.75 eV": 59, "1 eV": 52, "1.25 eV": 48, "1.5 eV": 40, "2 eV": 22, "3 eV": 12, "5 eV": 5.4}, "plasmonic_quality_−ε1/ε2_at_633_nm": 0.81, "colour_CIELAB": {"L*": 87, "a*": 0, "b*": 6, "C*": 6}, "sunlight_absorbed_by_an_opaque_piece_percent": 28, "daylight_through_a_10_nm_film_percent": 20, "width_of_hyperbolic_range_eV": 0.0, "absorption_of_a_small_sphere_in_water_um2_per_um3": {"400 to 700 nm": 14, "700 to 1350 nm": 2.9}, "mean_interband_ε2_from_800_to_2500_nm": 53}, "ground_state": {"method": "r²SCAN", "program": "dft", "energy_above_hull_meV_per_atom": 43, "magnetic_order": "none"}, "notes_on_the_results": {"notes": ["The free electrons' plasma energy is 5.31 eV (5.3 across c and 5.4 along c). With the transitions between bands, the lowest plasmon lies at 11.86 eV, where the mean ε₁ rises through zero and ε₂, with the free electrons' part, is 0.15.", "The mean ε₂ of the transitions between bands is already over 1 at 0.3 eV, the lowest energy that is looked at, so no onset is given. A clear window, in which it stays under 1 just above the plasmon, is looked for only where the plasmon lies under 5 eV.", "At 633 nm, depending on the polarisation, it reflects 73% across c and 76% along c, a contrast of 3 points.", "The absorption of a small sphere of it in water has no strong, clear peak between 0.5 and 5 eV, but rises to 87 μm² per μm³ by 5 eV. The sphere's plasmon needs ε₁ near −3.5 and a small ε₂."]}, "run_times": {"this_property": ["r²SCAN single point with independent-particle optics (12 atoms, 196 k-points, 98-point k-mesh for the optics, 174 bands, k·p interpolation between the k-points): 2.1 min on 4 vCPUs (AMD EPYC)."]}}